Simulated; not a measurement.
{"formula": "Na3Ba3AsP2", "space_group": "P-62m", "property": "spin–orbit splittings at the band edges", "method": {"name": "r²SCAN with spin–orbit coupling", "program": "dft", "known_error": "In our tests on 11 semiconductors with no atom heavier than tellurium, r²SCAN's split-off energies were typically 5% under the measured ones (in Carrier and Wei, arXiv:cond-mat/0403409), while its gaps are usually too narrow, and its spin splittings have had only one test against measurement (Sakano et al., arXiv:1205.3005)."}, "notes": ["The bands, and so the gap, were made self-consistent with spin–orbit coupling, with no atom moved.", "The remaining notes are on the crystal's structure and ground state.", "The gap in r²SCAN+rVV10 is typically 20 to 30% too narrow, by our tests."], "structure": {"cell": {"a": 7.949, "c": 4.699}, "sites": [["Na", "3f", 0.2443, 0, 0], ["Ba", "3g", 0.5809, 0, 0.5], ["As", "1b", 0, 0, 0.5], ["P", "2c", "1/3", "2/3", 0]], "relaxed_in": "r²SCAN+rVV10", "starting_structure": "a calculated one from the Open Quantum Materials Database"}, "values": {"r²SCAN_gap_without_the_coupling_eV": 1.24, "r²SCAN_gap_with_the_coupling_eV": 1.24, "valence_top_at": "Γ", "conduction_bottom_at": "Γ", "valence_spin_splitting_meV": 0, "valence_spin_splitting_coefficient_α_eV_Å": "under 0.05", "conduction_spin_splitting_meV": 0, "conduction_spin_splitting_coefficient_α_eV_Å": "under 0.05"}, "ground_state": {"method": "r²SCAN+rVV10", "program": "dft", "energy_above_hull_meV_per_atom": 0, "magnetic_order": "none"}, "notes_on_the_results": {"notes": ["Without the coupling, neither edge is a threefold level that lies clear of the other bands, so no split-off energy is given.", "Spins at the valence edge: the band's two branches lie within 1 meV of each other. Near Γ they have no splitting that is linear in k, or one with a coefficient under 0.05 eV Å.", "Spins at the conduction edge: the band's two branches lie within 1 meV of each other. Near Γ they have no splitting that is linear in k, or one with a coefficient under 0.05 eV Å."]}, "run_times": {"this_property": ["r²SCAN single point, 2 runs (9 atoms): 9 s (45 k-points) and 11 s (200 k-points) on 4 vCPUs (Intel Xeon).", "r²SCAN single point with band energies, 2 runs (9 atoms, 45 k-points): 9 s (bands at 3 k-points) and 27 s (bands at 52 k-points) on 4 vCPUs (Intel Xeon).", "r²SCAN+SOC single point with band energies (9 atoms, 45 k-points, with a search for the band edges over many further k-points): 32 s on 16 vCPUs (Intel Xeon).", "Together these used 12 vCPU-minutes."]}}